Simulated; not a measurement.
{"formula": "SrPu(PO4)2", "space_group": "C2/m", "property": "Bader charges", "method": {"name": "r²SCAN+U (U = 1 eV on Pu), with Bader's analysis of the density", "program": "our DFT code", "known_error": "In our tests on over 100 crystals, our DFT code's and VASP's mean charges of an element differed by 0.01 e in the median, and by about 0.3 e at most, in perchlorates, where our DFT code's match a calculation with all the electrons."}, "notes": ["Sites are numbered by element in the order of the structure's list, and are given only where an element's atoms differ by 0.05 e or more.", "A Bader charge is not an oxidation state: in a salt it's usually smaller, and in an alloy it also counts how the atoms share the space.", "Our own script averages the atoms' charges, and gives any maximum of the density on a bond between two like atoms of a non-metal or metalloid to those atoms.", "The values leave out spin–orbit coupling.", "The remaining notes are on the crystal's structure and ground state.", "r²SCAN+U can choose the wrong magnetic order, or give one to a crystal that really has none."], "caution": "The crystal's structure or ground state is in some doubt; see the notes after the results.", "structure": {"cell": {"a": 8.016, "b": 5.338, "c": 7.984, "beta": 91.77}, "sites": [["Sr", "2a", 0, 0, 0], ["Pu", "2c", 0, 0, 0.5], ["P", "4i", 0.3823, 0, 0.739], ["O", "4i", 0.2672, 0, 0.5791], ["O", "4i", 0.2992, 0, 0.9052], ["O", "8j", 0.008, 0.2613, 0.2758]], "relaxed_in": "r²SCAN+U (U = 1 eV on Pu)", "starting_structure": "a calculated one from the Open Quantum Materials Database"}, "values": {"mean_charges_e": {"Sr": 1.73, "Pu": 2.67, "P": 3.87, "O": -1.52}, "charges_of_unlike_sites_e": {"O1": -1.49, "O2": -1.57, "O3": -1.51}, "mean_basin_volumes_Å3": {"Sr": 17.7, "Pu": 16.4, "P": 2.8, "O": 16.2}}, "ground_state": {"method": "r²SCAN+U", "program": "our DFT code", "energy_above_hull_meV_per_atom": 11, "magnetic_order": "ferromagnetic", "kind_of_order_is_decided_in_this_method": false}, "notes_on_the_results": {"notes": ["The remaining notes are on the crystal's structure and ground state.", "The ground state's moments on plutonium are the spins alone, without the orbital moments that spin–orbit coupling brings. The real moments on plutonium, and their order, may be quite different, or they may vanish.", "The magnetic order is undecided, since the lowest states are too close to rank with confidence."]}, "run_times": {"this_property": ["Our DFT code, r²SCAN+U single point with Bader charges (12 atoms, 256 k-points, spin-polarised): 22 s on 16 vCPUs (AMD EPYC)."]}}